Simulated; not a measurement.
{"formula": "LaRhZn11", "space_group": "C2/m", "property": "relaxed structure and formation energy", "method": {"name": "r²SCAN", "program": "dft", "known_error": "On alloys and other crystals with few anions or none in our tests, it missed measured formation enthalpies by 0.05 eV per atom and volumes by 1.5% on average. Its competing phases and elements may have used any of our builds. Put on one zero, their energies agreed within 0.13 meV per atom in nine of ten, but about one magnetic run in fifty ended in another state."}, "notes": ["A learned potential took the relaxation's first steps, and DFT finished it. No distortion of lower symmetry was looked for, except any that an order of spins or orbitals brings, so the crystal may be unstable against one.", "The hull is built from a list of measured and predicted phases of these elements, in the same method. Most of those were relaxed by a learned potential and then loosely by DFT, which in a few left the potential's cell as it was.", "In our tests the cohesive energies of 22 transition metals missed by 0.4 eV per atom on average, and a compound carries its elements' errors in proportion.", "The states at the Fermi level are averaged over about 0.1 eV.", "A label such as Zn1 counts that element's sites, in the structure's order.", "The formation energy is relative to double hcp La, fcc Rh and hcp Zn.", "Our list of phases has no other structure of this formula, so none was compared."], "structure": {"cell": {"a": 5.06, "b": 12.727, "c": 6.824, "beta": 111.38}, "sites": [["La", "2a", 0, 0, 0], ["Rh", "2c", 0, 0, 0.5], ["Zn", "2d", 0, 0.5, 0.5], ["Zn", "4e", 0.25, 0.25, 0], ["Zn", "8j", 0.1153, 0.386, 0.2283], ["Zn", "8j", 0.1605, 0.176, 0.3594]], "relaxed_in": "r²SCAN", "before_relaxation": {"source": "a calculated one from the Alexandria database", "space_group": "C2/m", "cell": {"a": 5.092, "b": 12.926, "c": 6.943, "beta": 111.51}, "sites": [["La", "2a", 0, 0, 0], ["Rh", "2c", 0, 0, 0.5], ["Zn", "2d", 0, 0.5, 0.5], ["Zn", "4e", 0.25, 0.25, 0], ["Zn", "8j", 0.1148, 0.3879, 0.2255], ["Zn", "8j", 0.165, 0.1746, 0.3598]]}}, "values": {"formation_energy_eV_per_atom": -0.287, "energy_above_hull_meV_per_atom": 43, "cohesive_energy_eV_per_atom": 2.25, "band_gap_eV": 0.0, "states_at_fermi_level_per_eV_per_atom": 0.31, "unenhanced_sommerfeld_coefficient_mJ_per_K2_per_mol_of_atoms": 0.73, "density_g_per_cm3": 7.8, "volume_Å3_per_atom": 15.74, "magnetic_order": "none", "dimensions_of_bonding": 3, "is_polar": false, "nearest_neighbours_Å": {"Rh–Zn": 2.53, "Zn–Zn": 2.53, "La–Zn": 3.2}, "neighbours": {"La": "18 Zn at 3.20 to 3.43 Å and 2 Rh at 3.41 Å", "Rh": "10 Zn (2 at 2.53, 4 at 2.59 and 4 at 2.68 Å) and 2 La at 3.41 Å [icosahedron]", "Zn1": "2 Rh at 2.53 Å, 8 Zn (4 at 2.58 and 4 at 2.77 Å) and 2 La at 3.43 Å [icosahedron]", "Zn2": "10 Zn at 2.53 to 2.81 Å and 2 La at 3.42 Å [icosahedron]", "Zn3": "9 Zn at 2.58 to 2.90 Å, 1 Rh at 2.59 Å and 2 La at 3.25 and 3.27 Å [distorted icosahedron]", "Zn4": "11 Zn at 2.60 to 3.15 Å, 1 Rh at 2.68 Å and 1 La at 3.20 Å"}, "lowest_mixture_of_other_formulas": [{"formula": "La2Zn17", "space_group": "R-3m", "share_of_atoms": 0.699, "formation_energy_eV_per_atom": -0.298, "structure_is_from": "the Materials Project"}, {"formula": "RhZn3", "space_group": "I4/mmm", "share_of_atoms": 0.281, "formation_energy_eV_per_atom": -0.386, "structure_is_from": "Alexandria"}, {"formula": "LaRh2Zn3", "space_group": "P6/mmm", "share_of_atoms": 0.02, "formation_energy_eV_per_atom": -0.65, "structure_is_from": "our own calculations"}], "energy_above_that_mixture_meV_per_atom": 43}, "notes_on_the_results": {"notes": ["No lower state came from starting with parallel or opposed spins."]}, "run_times": {"relaxation_and_ground_state": ["The learned potential PET-MAD, first guess at the structure, which DFT may not use (13 atoms): 14 s on 4 vCPUs (AMD EPYC).", "r²SCAN single point, 2 runs (13 atoms): 17 s (48 k-points, spin-polarised) and 19 s (192 k-points, light settings) on 4 vCPUs (Intel Xeon).", "r²SCAN single point, 8 runs: from 10 s (13 atoms, 192 k-points, spin-polarised, light settings) to 26 s (26 atoms, 96 k-points, spin-polarised, light settings) on 16 vCPUs (AMD EPYC), summing to 2.1 min.", "r²SCAN relaxation, 2 runs (13 atoms, 4 steps): 14 s (240 k-points) and 25 s (450 k-points) on 16 vCPUs.", "r²SCAN single point with band energies (13 atoms, 240 k-points, bands at 338 k-points): 17 s on 16 vCPUs (AMD EPYC).", "Together these used 52 vCPU-minutes."]}}